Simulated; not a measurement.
{"formula": "KAl2(PO4)2F·4H2O", "space_group": "Pba2", "property": "refractive index and optical absorption", "method": {"name": "r²SCAN+rVV10 by independent particles, moved to HSE06's gap, without excitons, local fields, phonons or spin–orbit coupling", "program": "dft", "known_error": "In our tests on 54 crystals with direct gaps over 1.2 eV, it missed the refractive index measured below the gap by 3% on average, while Abbe numbers were about a quarter too high, and absorption near the edge was often only half the measured."}, "notes": ["Local fields would lower the index and the absorption most for light polarised perpendicular to its layers. In our tests on four layered semiconductors, that index less the one within the layers was 0.2 to 0.6 too high, so a large birefringence may be half the real one, and a small one many times too small or of the wrong sign.", "The onsets share the error of HSE06's gap. In our tests on 19 crystals other than halides to which it gave over 6 eV, HSE06 missed the measured gap, mostly an edge of absorption, by 0.65 eV on average, and was usually too narrow.", "The remaining notes are on the crystal's structure and ground state.", "The gap in r²SCAN+rVV10 is typically 20 to 30% too narrow, by our tests."], "values": {"refractive_index_at_long_wavelengths": 1.53, "electronic_permittivity": 2.34, "refractive_index_at_589_nm": 1.54, "refractive_index_at_589_nm_by_polarisation": {"along a": 1.54, "along b": 1.54, "along c": 1.53}, "birefringence_at_long_wavelengths": 0.011, "birefringence_at_589_nm": 0.011, "abbe_number": 95, "onset_of_direct_absorption_at_1_per_μm_eV": 8.36, "onset_above_band_gap_eV": 1.31, "onset_of_direct_absorption_at_10_per_μm_eV": 9.0, "direct_absorption_at_589_nm_per_μm": 0, "efficiency_of_an_ideal_solar_cell_0.5_μm_thick_by_direct_absorption_percent": 0.0}, "measured": ["Measured: refractive index 1.533 (orthorhombic, at 589 nm, greatest principal value).", "Measured: refractive index 1.53 (orthorhombic, at 589 nm, middle principal value).", "Measured: refractive index 1.528 (orthorhombic, at 589 nm, least principal value)."], "structure": {"cell": {"a": 9.249, "b": 9.712, "c": 5.474}, "sites": [["K", "2a", 0, 0, 0.0011], ["Al", "4c", 0.1431, 0.3906, 0.0464], ["H", "4c", 0.0178, 0.729, 0.3637], ["H", "4c", 0.1468, 0.227, 0.4006], ["H", "4c", 0.2156, 0.8845, 0.4404], ["H", "4c", 0.2252, 0.5392, 0.4109], ["P", "4c", 0.1452, 0.6764, 0.7939], ["O", "4c", 0.0204, 0.324, 0.8133], ["O", "4c", 0.0725, 0.248, 0.2761], ["O", "4c", 0.1846, 0.7091, 0.5266], ["O", "4c", 0.2105, 0.536, 0.8614], ["O", "4c", 0.2021, 0.7864, 0.9693], ["O", "4c", 0.2369, 0.9585, 0.3227], ["F", "2b", 0, 0.5, 0.1803]], "relaxed_in": "r²SCAN+rVV10", "starting_structure": "a measured one from the Crystallography Open Database"}, "ground_state": {"method": "r²SCAN+rVV10", "program": "dft", "energy_above_hull_meV_per_atom": 0, "magnetic_order": "none"}, "notes_on_the_results": {"notes": ["Every transition is moved up by 1.32 eV, which makes the least direct gap 7.06 eV, as in HSE06. That is also its band gap, to within 0.02 eV.", "The transition across r²SCAN+rVV10's least direct gap, at Γ, is forbidden or nearly so: its Kane energy 2|p|²/m is under 0.01 eV. The first transition at that point whose mean Kane energy is 1 eV or more lies 1.40 eV higher.", "Direct absorption that is under 1 per μm, but can still matter in a thick piece, begins at the least direct gap of 7.06 eV.", "Some polarisation reaches 1 per μm at 8.29 eV, and at 8.39 eV all of them do, a spread of 0.10 eV. By axis, it is first reached at 8.39 eV along a, 8.29 eV along b and 8.36 eV along c.", "Up to 14 eV, the mean ε₂, smoothed, has peaks of 2.4 at 12.0 eV and 2.4 at 13.2 eV."]}, "run_times": {"this_property": ["HSE06 single point with band energies (52 atoms, 12 k-points, bands at 4 k-points): 50 s on 16 vCPUs (AMD EPYC).", "r²SCAN+rVV10 single point with independent-particle optics, 2 runs (52 atoms, 45 k-points): 31 s (1 k-point for the optics, 89 empty bands) and 4.2 min (129 empty bands) on 16 vCPUs (AMD EPYC).", "Together these used 89 vCPU-minutes."]}}